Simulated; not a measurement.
{"formula": "YRhZn", "space_group": "Cmcm", "property": "barrier to an atom's migration", "of": {"atom": "Rh", "mechanism": "interstitial", "path": "the easiest that leads in all three directions"}, "method": {"name": "r²SCAN in a supercell, on paths from nudged elastic bands in the learned potential PET-MAD", "program": "The DFT code, with UPET 0.3.1 and ASE 3.30 for the paths"}, "notes": ["The barrier is the least energy, above the lowest form of one isolated interstitial, at which the hops that were found join into one network in three directions. The energy to make the interstitial, its binding to other defects, and zero-point motion are left out.", "The supercell has 48 atoms and repeats every 9.9 Å, with the crystal's lattice held. The interstitial is neutral, since the crystal is a metal.", "The potential's own values and the hops' lengths come from structures that the learned potential PET-MAD relaxed and DFT didn't. The potential was trained on r²SCAN.", "The limiting hop is that of DFT's path, and needn't be the one that sets the potential's own barrier.", "Fixed settings of the search for hops, unless a run says otherwise: BFGS relaxes the defect's forms to 0.015 eV/Å or for 150 steps, whichever comes first. A band starts with 5 to 9 images between its ends, and has springs of 1 eV/Å² and the improved tangent. FIRE moves it to 0.3 eV/Å or for 25 steps, and then, with its top image climbing and looser limits for the others, to 0.04 eV/Å or for 80 steps. A band that passes a resting place is split there. A top image that hasn't settled is then moved on its own, by BFGS. A hop is given up if its ends relax to other places, if over 0.12 eV/Å is left on its top image, or if an atom jumps over 2.2 Å between images. In a larger cell BFGS relaxes each form and saddle to 0.01 eV/Å or for 110 steps, with a saddle kept from moving along its band. Any band still running 120 minutes into the search is stopped, and so is any relaxation at 180 minutes.", "Fixed settings of DFT's correction of a hop: it takes up to 10 quasi-Newton steps, which start from the potential's force constants and move no atom over 0.2 Å. They end once the next is predicted to change the energy by under 0.02 eV, or 0.06 after the last that is allowed, and that change is added. A saddle whose first forces reach 0.15 eV/Å (rms) is also tested by a step off it."], "caution": "Some of these results are doubtful; see the notes after them.", "structure": {"cell": {"a": 4.118, "b": 9.812, "c": 5.568}, "sites": [["Y", "4c", 0, 0.2912, 0.25], ["Rh", "4c", 0, 0.5848, 0.25], ["Zn", "4a", 0, 0, 0]], "relaxed_in": "r²SCAN", "starting_structure": "a calculated one from the Alexandria database"}, "values": {"barrier_in_all_three_directions_eV": 1.7, "hops_calculated_in_DFT": [{"between": "two like interstitial sites", "atoms_move_by_Å": [3.1, 2.58], "saddle_above_the_lowest_form_eV": 1.7}, {"between": "two like interstitial sites", "length_Å": 5.74, "saddle_above_the_lowest_form_eV": 1.71}, {"between": "two like interstitial sites", "length_Å": 4.01, "direction": "in the bc plane", "saddle_above_the_lowest_form_eV": 1.72}], "neighbours_of_the_atom_that_moves_farthest": {"at_the_limiting_saddle": "1 Y at 2.34 Å and 2 Zn at 2.36 Å", "nearest_other_atom_there": "Rh at 2.51 Å", "nearest_Y_there_had_they_not_moved": "1.72 Å", "nearest_Y_when_it_is_on_its_lattice_site": "5 at 2.88 to 3.04 Å"}, "by_the_learned_potential_alone": {"barrier_in_all_three_directions_without_size_correction_eV": 1.7, "energies_along_the_limiting_hop_without_size_correction_eV": [0.0, 0.29, 0.72, 1.09, 1.5, 1.78, 1.32, 0.39, 0.0], "limiting_hop_bows_by_Å": 0.2}}, "ground_state": {"method": "r²SCAN", "program": "dft", "energy_above_hull_meV_per_atom": 16, "magnetic_order": "none"}, "notes_on_the_results": {"notes": ["As the potential relaxes it in this supercell, without DFT, the interstitial is at (0.00, 0.15, 0.75), with 2 Zn at 2.43 Å and 3 Y at 2.51 to 2.90 Å.", "The path also needs 1 other kind of hop, with a lower saddle, which this calculation left to the potential.", "The barrier isn't corrected for the strain between the defect and its periodic copies, which is often worth 0.1 eV. The potential's correction, from a cell of 288 atoms (19.4 Å), wasn't applied, since not every form and saddle could be followed into that cell.", "On the potential's interstitial and saddle, r²SCAN found forces of 0.11 eV/Å (rms). Relaxing them in r²SCAN moved atoms by up to 0.09 Å. That took 1 step for the interstitial and 1 step for the saddle.", "The easiest path, which crosses the crystal in the ac plane, takes 0.77 eV with a size correction, by a calculation that rests partly on structures which only the potential relaxed.", "In the supercell the potential has 0.98 eV for the saddle that limits its own easiest path, and on the same structures, with no atom moved, a second potential, PET-OMat, has 0.89 eV.", "The search follows a limited number of forms and hops, and can miss a lower path. Of 14 candidate hops, all were followed to a saddle, and 4 of those proved to be several hops in a row.", "The remaining notes are on the crystal's structure and ground state.", "The crystal lies 16 meV per atom above another structure of this formula, one from the Materials Project in space group Pnma."]}, "run_times": {"this_property": ["The learned potential PET-MAD, relaxations and nudged elastic bands for an interstitial's hops (49 atoms, at least 14 paths, minima and saddles relaxed again with 289 atoms): 33 min on 16 vCPUs (AMD EPYC).", "The learned potential PET-MAD, finite-difference Hessian to precondition DFT's steps, 4 runs (49 atoms): 29 to 50 s each on 4 vCPUs (AMD EPYC), summing to 2.7 min.", "r²SCAN single point, 8 runs (49 atoms, 75 k-points): 1.9 to 5.0 min each on 16 vCPUs, summing to 25 min.", "Together these used 16 vCPU-hours."]}}